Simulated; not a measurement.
{"formula": "K3CdBr5", "space_group": "I4/mcm", "property": "electric field gradients and quadrupole couplings", "method": {"name": "r²SCAN+rVV10", "program": "dft", "known_error": "In our tests on 74 crystals, 83 quadrupole couplings of various elements lay typically 10% from the measured ones, and within 25% four times in five, though small ones can be far off."}, "notes": ["The gradients are for atoms at rest. Vzz is the tensor's principal value of largest size. A coupling is the size of eQVzz/h, for the isotope's tabulated quadrupole moment Q (Stone, IAEA, INDC(NDS)-0833, 2021). A site's number counts its element's sites in the structure's order.", "The remaining notes are on the crystal's structure and ground state.", "The gap of a halide in r²SCAN+rVV10 is typically 25 to 35% too narrow, by our tests."], "values": {"sites": {"K1": {"Vzz_1e21_V_per_m2": -0.34, "asymmetry": 0.0, "isotope": "39K", "quadrupole_coupling_size_MHz": 0.496, "highest_NQR_line_MHz": 0.248}, "K2": {"Vzz_1e21_V_per_m2": -1.8, "asymmetry": 0.4, "isotope": "39K", "quadrupole_coupling_size_MHz": 2.63, "highest_NQR_line_MHz": 1.35}, "Cd": {"Vzz_1e21_V_per_m2": -3.49, "asymmetry": 0.0}, "Br1": {"Vzz_1e21_V_per_m2": -0.72, "asymmetry": 0.0, "Vzz_axis": "along c", "isotope": "79Br", "quadrupole_coupling_size_MHz": 5.4, "highest_NQR_line_MHz": 2.7}, "Br2": {"Vzz_1e21_V_per_m2": 20.4, "asymmetry": 0.1, "Vzz_axis": "towards a neighbouring Cd", "isotope": "79Br", "quadrupole_coupling_size_MHz": 152, "highest_NQR_line_MHz": 76.1}}}, "structure": {"cell": {"a": 8.643, "c": 15.572}, "sites": [["K", "4a", 0, 0, 0.25], ["K", "8h", 0.1519, 0.6519, 0], ["Cd", "4b", 0, 0.5, 0.25], ["Br", "4c", 0, 0, 0], ["Br", "16l", 0.1631, 0.6631, 0.3552]], "relaxed_in": "r²SCAN+rVV10", "starting_structure": "a calculated one from the Alexandria database"}, "ground_state": {"method": "r²SCAN+rVV10", "program": "dft", "energy_above_hull_meV_per_atom": 47, "magnetic_order": "none"}, "notes_on_the_results": {"notes": ["By Löwdin's projections, Br1's p orbital along the axis of Vzz holds 1.94 electrons, and the two across it 1.93 each on average; Br2's p orbital along the axis of Vzz holds 1.80 electrons, and the two across it 1.95 each on average. These counts move charge from anions to cations, so they compare only between sites with like neighbours, and to about 0.03 electron. In our tests an imbalance of under 0.2 electron followed the gradient poorly."]}, "run_times": {"this_property": ["r²SCAN+rVV10 single point with electric field gradients (18 atoms, 75 k-points): 26 s on 4 vCPUs (Intel Xeon).", "r²SCAN+rVV10 single point (18 atoms, 75 k-points): 47 s on 4 vCPUs (Intel Xeon).", "Together these used 4.9 vCPU-minutes."]}}